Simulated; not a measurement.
{"formula": "CoSbS3", "space_group": "Pnma", "property": "point defect", "of": {"defect": "Pr on Sb's site"}, "method": {"name": "DD-RSH-CAM supercell at one k-point, with the atoms held where r²SCAN left them after a search in PBEsol, and corrected for its size, with the 4f electrons of Pr held in the core, as many as Pr³⁺ has", "program": "VASP 6.6.1, with our DFT code for the band gap and the permittivities, and pydefect 0.10.1 for the correction", "known_error": "This sort of defect wasn't checked systematically, but donors' levels deeper than 0.1 eV were 0.4 eV from measured ones on average, and anion vacancies' 0.2 eV; any level at which the 4f shell of Pr gains or loses an electron is missing, and so is any charge that needs one."}, "notes": ["Charges from +2 to −2 were calculated, in a supercell of 80 atoms whose images lie 11.1 Å apart. There, at one mean-value k-point, away from Γ, VASP relaxed 15 defect structures with PBEsol, and then, with r²SCAN, the best at each charge that the defect held. A relaxation stops, often at its first step in the second functional, once it is predicted to gain under 4 meV more in the first or 8 meV in the second, and that gain is counted. One that runs out of steps may have up to 50 meV left. The size correction (after Kumagai and Oba) uses a static permittivity of 19 to 62 by axis.", "The 4f electrons of Pr are held in the core, so any band edge, level or trapping that they would bring is left out.", "An electron that might trap itself beside it wasn't sought. Only the nearest neighbours are listed, so longer bonds may be left out."], "caution": "The crystal's structure or ground state is in some doubt; see the notes after the results.", "values": {"host_band_gap_eV": 1.11, "stable_charges": [0], "transition_levels": []}, "structure": {"cell": {"a": 8.502, "b": 3.537, "c": 12.551}, "sites": [["Co", "4c", 0.1565, 0.25, 0.0463], ["Sb", "4c", 0.0191, 0.25, 0.6653], ["S", "4c", 0.1831, 0.25, 0.4925], ["S", "4c", 0.2813, 0.25, 0.2067], ["S", "4c", 0.4991, 0.25, 0.5969]], "relaxed_in": "r²SCAN", "starting_structure": "a calculated one from the Alexandria database"}, "ground_state": {"method": "r²SCAN", "program": "our DFT code", "energy_above_hull_meV_per_atom": 36, "magnetic_order": "none"}, "notes_on_the_results": {"notes": ["VASP then ran DD-RSH-CAM on one of the defect's structures and on the perfect cell, with the atoms held. Those are the states that were stable in r²SCAN or might become so, and the hybrid hasn't tested any other charge. The valence-band top is the perfect cell's highest level, moved by r²SCAN's step from its k-point to the true top, and the gap of 1.1 eV is DD-RSH-CAM's by our DFT code. These values leave out spin–orbit coupling, which hardly changes the ground state's gap. DD-RSH-CAM's share of exact exchange falls from 100% at short range to 6% at long range, which is the inverse of the crystal's electronic permittivity, and is half way between at 0.4 Å. Where a band edge is made of d levels whose shell isn't full, DD-RSH-CAM's gap can be far too wide: by 1 to 3 eV in the monoxides from MnO to NiO (Liu et al., 2020, J. Phys.: Condens. Matter 32, 015502). In our tests it is 0.7 eV too wide in TiO₂, whose shell is empty, and in LiCoO₂, whose cobalt has no moment, it is 6.5 eV where HSE06 gives 4.2.", "The defect is neutral at every Fermi level, with no level found in the gap. No positive state was found to be stable in the gap. No negative state was found to be stable in the gap.", "Counting from the valence-band top, the study from r²SCAN's energies, in HSE06's gap of 1.1 eV, has no level in the gap.", "At a charge of 0, it has 8 S at 2.86 to 3.11 Å, where Sb had 4 S at 2.51 to 2.99 Å, and lies 0.5 Å off the site.", "The remaining notes are on the crystal's structure and ground state.", "In r²SCAN, a gap as narrow as this crystal's is often half the real one, or less."]}, "run_times": {"this_property": ["Our DFT code, r²SCAN DFPT permittivity and Born charges with their ground state (20 atoms, 60 k-points, further k-points of its own for the field's response): 1.9 min on 16 vCPUs (Intel Xeon).", "Our DFT code, RPA@r²SCAN dielectric matrix at one q-point with its ground state (20 atoms, 3 k-points, 1,575 empty bands, 150 eV screening cutoff): 82 s on 16 vCPUs (Intel Xeon).", "Our DFT code, DD-RSH-CAM single point (20 atoms, 48 k-points): 3.6 min on 32 vCPUs (Intel Xeon).", "Our DFT code, DD-RSH-CAM's screened stand-in single point with band energies (20 atoms, 48 k-points, bands at 5 k-points): 4.7 min on 32 vCPUs (Intel Xeon).", "Our DFT code, r²SCAN single point (20 atoms, 32 k-points): 16 s on 4 vCPUs (Intel Xeon).", "Our DFT code, r²SCAN single point (20 atoms, 165 k-points): 17 s on 16 vCPUs (Intel Xeon).", "Our DFT code, HSE06 single point with band energies (20 atoms, 48 k-points, bands at 5 k-points): 94 s on 32 vCPUs (AMD EPYC).", "Our DFT code, r²SCAN single point with band energies (20 atoms, 64 k-points, bands at 4 k-points): 33 s on 4 vCPUs (Intel Xeon).", "Our DFT code, r²SCAN DFPT Γ-point phonons, permittivity and Born charges with their ground state (20 atoms, 60 k-points, further k-points of its own for the field's response): 5.7 min on 16 vCPUs (Intel Xeon).", "Our DFT code, r²SCAN DFPT Γ-point phonons with their ground state (20 atoms, 240 k-points): 4.7 min on 16 vCPUs (Intel Xeon).", "pydefect, finite-size charge corrections, 12 runs: 2 to 4 s each on 4 vCPUs, summing to 30 s.", "Its runs, timed or not, include those on the perfect crystal, and the semilocal search for the defect's structures."]}}